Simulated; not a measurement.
{"formula": "TiRhSi", "space_group": "Pnma", "property": "phonon spectrum", "method": {"name": "harmonic phonons by finite displacements in r²SCAN", "program": "The DFT code for the forces and phonopy 4.13 for the interpolation, with our own scripts for the force constants and sums", "known_error": "In our tests on crystals that r²SCAN makes metals without moments, the entropy at 298 K was typically 2% from the measured one and at worst 13% too low (13 crystals), the highest optical frequency at Γ, without any longitudinal shift, typically 4% and at worst 14% (14), and the zone's boundary wasn't tested."}, "notes": ["The force constants are from frozen waves at 9 distinct wavevectors, on a superlattice that is at least 14 Å across.", "The electrons are smeared by 0.15 eV, which weakens any anomaly that comes from the Fermi surface.", "The sums over the modes are given whether or not the crystal survives to each temperature, and leave out anharmonicity, thermal expansion and the electrons' part.", "The k-points can move a metal's low modes far: in our tests a denser mesh raised one by half in one metal, and made a large imaginary one real in another.", "An instability that the Fermi surface causes between the calculated wavevectors could be missed, as could a weak one to a uniform strain.", "The Debye temperature is that of a Debye spectrum with the same mean frequency, and can lie far from the usual one, which rests on the sound waves.", "The dispersion's lines are in the reciprocal axes of the conventional cell, and run from Γ up to the wave that doubles the primitive cell. A point with * is interpolated, which is least sure for the lowest branches, and can make a real mode imaginary.", "Wavevectors q are in the reciprocal axes of the conventional cell."], "caution": "The crystal's structure or ground state is in some doubt; see the notes after the results.", "structure": {"cell": {"a": 6.258, "b": 3.804, "c": 7.222}, "sites": [["Ti", "4c", 0.0238, 0.25, 0.1838], ["Rh", "4c", 0.1515, 0.25, 0.5648], ["Si", "4c", 0.269, 0.25, 0.8797]], "relaxed_in": "r²SCAN", "starting_structure": "a calculated one from the Materials Project"}, "values": {"has_imaginary_modes": false, "highest_frequency_cm-1": 420, "optical_frequencies_at_gamma_cm-1": [115, 118, 118, 138, 151, 168, 169, 170, 190, 190, 190, 199, 199, 202, 202, 204, 212, 213, 215, 238, 253, 316, 334, 341, 352, 380, 382, 383, 390, 396, 397, 409, 417], "frequencies_at_zone_boundary_cm-1": {"q = (0, 0, 1/2)": [81, 81, 86, 86, 141, 141, 141, 141, 162, 162, 163, 163, 184, 184, 190, 190, 197, 197, 204, 204, 222, 222, 238, 238, 320, 320, 347, 347, 379, 379, 388, 388, 401, 401, 405, 405], "q = (1/2, 0, 0)": [89, 89, 94, 94, 108, 108, 145, 145, 157, 157, 172, 172, 183, 183, 196, 196, 210, 210, 210, 210, 221, 221, 237, 237, 320, 320, 335, 335, 388, 388, 391, 391, 395, 395, 408, 408], "q = (1/2, 0, 1/2)": [91, 91, 100, 100, 135, 135, 151, 151, 155, 155, 168, 168, 190, 190, 194, 194, 203, 203, 204, 204, 214, 214, 234, 234, 316, 316, 336, 336, 391, 391, 393, 393, 394, 394, 397, 397], "q = (0, 1/2, 0)": [97, 97, 108, 108, 124, 124, 128, 128, 147, 147, 154, 154, 185, 185, 191, 191, 202, 202, 213, 213, 226, 226, 227, 227, 324, 324, 336, 336, 390, 390, 391, 391, 402, 402, 413, 413], "q = (0, 1/2, 1/2)": [103, 103, 118, 118, 127, 127, 132, 132, 147, 147, 154, 154, 187, 187, 196, 196, 202, 202, 215, 215, 217, 217, 225, 225, 322, 322, 340, 340, 390, 390, 394, 394, 398, 398, 420, 420], "q = (1/2, 1/2, 1/2)": [104, 104, 104, 104, 136, 136, 136, 136, 151, 151, 151, 151, 194, 194, 194, 194, 202, 202, 202, 202, 217, 217, 217, 217, 326, 326, 326, 326, 394, 394, 394, 394, 406, 406, 406, 406], "q = (1/2, 1/2, 0)": [106, 106, 106, 106, 137, 137, 137, 137, 146, 146, 146, 146, 183, 183, 183, 183, 203, 203, 203, 203, 218, 218, 218, 218, 325, 325, 325, 325, 394, 394, 394, 394, 405, 405, 405, 405]}, "dispersion_cm-1": {"(ζ, 0, 0)": {"ζ = 0": [0, 0, 0, 115, 118, 118, 138, 151, 168, 169, 170, 190, 190, 190, 199, 199, 202, 202, 204, 212, 213, 215, 238, 253, 316, 334, 341, 352, 380, 382, 383, 390, 396, 397, 409, 417], "ζ = 1/4*": [53, 53, 82, 105, 109, 115, 144, 154, 156, 160, 161, 184, 189, 191, 193, 204, 207, 207, 208, 208, 214, 223, 237, 247, 312, 333, 336, 343, 384, 384, 386, 393, 396, 398, 405, 414], "ζ = 1/2": [89, 89, 94, 94, 108, 108, 145, 145, 157, 157, 172, 172, 183, 183, 196, 196, 210, 210, 210, 210, 221, 221, 237, 237, 320, 320, 335, 335, 388, 388, 391, 391, 395, 395, 408, 408]}, "(0, ζ, 0)": {"ζ = 0": [0, 0, 0, 115, 118, 118, 138, 151, 168, 169, 170, 190, 190, 190, 199, 199, 202, 202, 204, 212, 213, 215, 238, 253, 316, 334, 341, 352, 380, 382, 383, 390, 396, 397, 409, 417], "ζ = 1/4*": [80, 81, 118, 119, 128, 134, 136, 139, 151, 154, 155, 159, 176, 183, 192, 198, 202, 205, 208, 209, 217, 218, 224, 235, 323, 333, 336, 343, 381, 393, 393, 397, 399, 400, 409, 409], "ζ = 1/2": [97, 97, 108, 108, 124, 124, 128, 128, 147, 147, 154, 154, 185, 185, 191, 191, 202, 202, 213, 213, 226, 226, 227, 227, 324, 324, 336, 336, 390, 390, 391, 391, 402, 402, 413, 413]}, "(0, 0, ζ)": {"ζ = 0": [0, 0, 0, 115, 118, 118, 138, 151, 168, 169, 170, 190, 190, 190, 199, 199, 202, 202, 204, 212, 213, 215, 238, 253, 316, 334, 341, 352, 380, 382, 383, 390, 396, 397, 409, 417], "ζ = 1/4*": [44, 45, 78, 108, 120, 125, 129, 156, 162, 167, 173, 180, 190, 190, 192, 195, 197, 201, 202, 209, 217, 219, 237, 247, 316, 329, 343, 349, 379, 381, 384, 390, 397, 400, 408, 411], "ζ = 1/2": [81, 81, 86, 86, 141, 141, 141, 141, 162, 162, 163, 163, 184, 184, 190, 190, 197, 197, 204, 204, 222, 222, 238, 238, 320, 320, 347, 347, 379, 379, 388, 388, 401, 401, 405, 405]}}, "density_of_states": {"bin_width_cm-1": 25, "percent_of_modes": [0, 0, 1, 4, 7, 11, 10, 12, 16, 5, 0, 0, 4, 7, 0, 15, 7]}, "mean_frequency_cm-1": 237, "mean_frequency_by_element_cm-1": {"Ti": 199, "Rh": 171, "Si": 339}, "debye_temperature_of_the_mean_frequency_K": 454, "widest_gap_cm-1": 59, "branch_groups": [{"branches": 24, "range_cm-1": [0, 253], "kinetic_energy_percent": {"Rh": 47, "Ti": 46}}, {"branches": 4, "range_cm-1": [312, 352], "kinetic_energy_percent": {"Si": 81, "Ti": 15}}, {"branches": 8, "range_cm-1": [379, 420], "kinetic_energy_percent": {"Si": 86}}], "zero_point_energy_meV_per_atom": 44.0, "vibrational_free_energy_meV_per_atom": {"50 K": 44, "100 K": 42, "200 K": 29, "298 K": 7, "600 K": -102, "1000 K": -305}, "vibrational_entropy_J_per_K_mol_atoms": {"50 K": 1.4, "100 K": 6.6, "200 K": 17.5, "298 K": 25.8, "600 K": 42.1, "1000 K": 54.6}, "isochoric_heat_capacity_J_per_K_mol_atoms": {"50 K": 3.9, "100 K": 11.6, "200 K": 19.4, "298 K": 22.1, "600 K": 24.2, "1000 K": 24.7}, "isochoric_specific_heat_at_298_K_J_per_g_K": 0.37, "mean_on_site_force_constant_N_per_m": {"Ti": 124, "Rh": 208, "Si": 204}, "rms_displacement_along_one_axis_at_298_K_Å": {"Ti": 0.076, "Rh": 0.062, "Si": 0.069}, "rms_displacement_along_one_axis_at_0_K_Å": {"Ti": 0.044, "Rh": 0.033, "Si": 0.046}, "rms_displacement_by_axis_at_298_K_Å": {"Ti": {"a": 0.069, "b": 0.085, "c": 0.072}, "Rh": {"a": 0.063, "b": 0.06, "c": 0.064}, "Si": {"a": 0.07, "b": 0.066, "c": 0.072}}}, "ground_state": {"method": "r²SCAN", "program": "dft", "energy_above_hull_meV_per_atom": 0, "magnetic_order": "none"}, "notes_on_the_results": {"notes": ["The zone's boundary is listed only where a wave doubles the cell. The softest mode there has 67% of its kinetic energy on Rh, 18% on Ti and 15% on Si, and moves the atoms mostly along b. Rh moves furthest.", "The remaining notes are on the crystal's structure and ground state.", "Learned potentials relaxed some other structures of this formula and put them higher, and DFT didn't calculate them, so one may still be lower."]}, "run_times": {"this_property": ["r²SCAN single point (12 atoms, 512 k-points): 33 s on 4 vCPUs (AMD EPYC).", "r²SCAN single point, 68 runs: from 25 s (12 atoms, 512 k-points) to 3.9 min (48 atoms, 128 k-points) on 16 vCPUs, summing to 1.8 h.", "phonopy, phonon spectrum and thermal properties from given force constants (12 atoms): 2 s on 4 vCPUs (AMD EPYC).", "phonopy, phonon density of states from given force constants (12 atoms): 2 s on 4 vCPUs (AMD EPYC).", "phonopy, phonon dispersion from given force constants (12 atoms): 2 s on 4 vCPUs (AMD EPYC).", "Together these used 28 vCPU-hours."]}}